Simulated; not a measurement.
{"material": "amorphous Nb₀.₇Pr₀.₃O₁.₆N₀.₄ on GaN", "family": "amorphous insulators on GaN and silicon carbide", "design": {"channel": "GaN", "host": "Nb", "guest": "Pr", "share": 0.3, "nitrogen": 0.2}, "what": "one periodic stack of amorphous Nb₀.₇Pr₀.₃O₁.₆N₀.₄ and GaN(0001), with two interfaces", "formula": "Ga120Nb25Pr11H18N136O64", "method": "Quenched from the melt with the learned potential PET-MAD, and partly relaxed in r²SCAN (our DFT code) with the channel's inner planes held. The barriers use this stack's line-up, HSE06 edges for the channel, and dielectric-dependent PBE0 edges for the vibrating glass. The channel is two mirrored halves, whose backs are capped with hydrogen and face each other across a gap.", "check_against_measurements": {"summary": "Barriers for holes were compared with 18 photoemission values from three groups, mostly of simple oxides on GaN. A change of insulator within one group's values was 0.63 eV off, against 1.03 eV for predicting no change, but among the metal oxides alone it was hardly better than predicting no change. Barriers for electrons failed the same check (1.6 eV off, no better than no change), and oxynitrides, the interface's own dipole and the other properties are unchecked.", "properties": {"barrier for holes": {"bar": "missed, with an error in a change of 0.63 eV, where 0.5 was allowed and predicting no change gives 1.03", "least_change_taken_as_resolved": "0.65 eV"}}, "failed": {"barrier for electrons": "an error in a change of 1.63 eV, against a bar of 0.50 and 1.60 for predicting no change"}}, "known_limit": "Against 12 measured cases on GaN and SiC, ten of this method's conduction edges were within about 0.8 eV, as often high as low. MgO's was about 3 eV too low, and that of an oxide of Al and Ti 1.5 eV too high. So a change in the barrier for electrons between insulators was no better than predicting none. Where our DFT code holds a lanthanide's 4f shell in the core, it uses pslibrary's PAW files with an added f projector. That projector was set by agreement with VASP, so a repeat in VASP isn't wholly independent.", "caveats": ["The learned potential treated Pr as La. DFT has Pr with its 4f shell in the core, so the edges leave out any 4f levels.", "By our own rule, a cell is partly crystallised if its cations' strongest Bragg peak is over half a perfect crystal's. Glassy ones have 0.15 to 0.4 of it, and some lie between.", "The hybrid's gaps of these glasses can miss those of real films by about 2 eV either way. Silica's is 9.9 eV against a measured 8.9 (Afanas'ev and Stesmans, 2000), and MgO's barriers on GaN are 2.3 eV for holes and 0.1 for electrons, against a measured 1.2 and 2.8 (Supardan and colleagues, 2019)."], "quench_ps": 13.8, "partly_crystallised": false, "strongest_bragg_peak_of_the_cations": 0.297, "barriers_ev": {"electrons": 0.634, "holes": 0.096}, "r2scan_gap_at_one_k_point_ev": 1.73, "largest_force_left_ev_angstrom": 0.325, "structure_from_learned_potential": {"lattice_angstrom": [[9.567, 5.524, 0.0], [-9.567, 5.524, 0.0], [0.0, 0.0, 48.17]], "sites_fractional": [["Ga", 0.9978, 0.495, 0.5825], ["Ga", 0.1664, 0.8381, 0.5802], ["Ga", 0.9962, 0.9964, 0.5843], ["Ga", 0.1674, 0.3306, 0.5803], ["Ga", 0.3278, 0.6612, 0.5876], ["Ga", 0.3301, 0.1643, 0.5811], ["Ga", 0.5037, 0.5066, 0.5818], ["Ga", 0.6625, 0.8354, 0.5818], ["Ga", 0.4981, 0.9987, 0.5816], ["Ga", 0.6639, 0.3334, 0.5812], ["Ga", 0.8378, 0.6676, 0.5833], ["Ga", 0.8294, 0.1632, 0.581], ["N", 0.1649, 0.6652, 0.5711], ["N", 0.3351, 0.001, 0.5678], ["N", 0.1623, 0.1615, 0.5688], ["N", 0.3334, 0.5028, 0.5697], ["N", 0.4906, 0.827, 0.5703], ["N", 0.498, 0.3351, 0.5693], ["N", 0.6723, 0.6725, 0.5694], ["N", 0.8311, 0.9988, 0.569], ["N", 0.6633, 0.1655, 0.5686], ["N", 0.8336, 0.4991, 0.5693], ["N", 0.9987, 0.8339, 0.5686], ["N", 0.998, 0.33, 0.569], ["Ga", 0.1674, 0.6662, 0.5294], ["Ga", 0.3339, 0.0003, 0.5278], ["Ga", 0.1655, 0.1651, 0.5284], ["Ga", 0.3339, 0.5016, 0.5289], ["Ga", 0.4978, 0.8315, 0.5291], ["Ga", 0.4996, 0.3337, 0.5285], ["Ga", 0.6681, 0.6678, 0.5287], ["Ga", 0.8336, 0.9996, 0.5286], ["Ga", 0.666, 0.1663, 0.5281], ["Ga", 0.8338, 0.5005, 0.5286], ["Ga", 0.9993, 0.8336, 0.5285], ["Ga", 0.9996, 0.333, 0.5283], ["N", 0.0, 0.5, 0.5153], ["N", 0.1667, 0.8333, 0.5153], ["N", 0.0, 0.0, 0.5153], ["N", 0.1667, 0.3333, 0.5153], ["N", 0.3333, 0.6667, 0.5153], ["N", 0.3333, 0.1667, 0.5153], ["N", 0.5, 0.5, 0.5153], ["N", 0.6667, 0.8333, 0.5153], ["N", 0.5, 0.0, 0.5153], ["N", 0.6667, 0.3333, 0.5153], ["N", 0.8333, 0.6667, 0.5153], ["N", 0.8333, 0.1667, 0.5153], ["Ga", 0.0, 0.5, 0.4746], ["Ga", 0.1667, 0.8333, 0.4746], ["Ga", 0.0, 0.0, 0.4746], ["Ga", 0.1667, 0.3333, 0.4746], ["Ga", 0.3333, 0.6667, 0.4746], ["Ga", 0.3333, 0.1667, 0.4746], ["Ga", 0.5, 0.5, 0.4746], ["Ga", 0.6667, 0.8333, 0.4746], ["Ga", 0.5, 0.0, 0.4746], ["Ga", 0.6667, 0.3333, 0.4746], ["Ga", 0.8333, 0.6667, 0.4746], ["Ga", 0.8333, 0.1667, 0.4746], ["N", 0.1667, 0.6667, 0.4613], ["N", 0.3333, 1.0, 0.4613], ["N", 0.1667, 0.1667, 0.4613], ["N", 0.3333, 0.5, 0.4613], ["N", 0.5, 0.8333, 0.4613], ["N", 0.5, 0.3333, 0.4613], ["N", 0.6667, 0.6667, 0.4613], ["N", 0.8333, 1.0, 0.4613], ["N", 0.6667, 0.1667, 0.4613], ["N", 0.8333, 0.5, 0.4613], ["N", 0.0, 0.8333, 0.4613], ["N", 1.0, 0.3333, 0.4613], ["Ga", 0.1667, 0.6667, 0.4207], ["Ga", 0.3333, 1.0, 0.4207], ["Ga", 0.1667, 0.1667, 0.4207], ["Ga", 0.3333, 0.5, 0.4207], ["Ga", 0.5, 0.8333, 0.4207], ["Ga", 0.5, 0.3333, 0.4207], ["Ga", 0.6667, 0.6667, 0.4207], ["Ga", 0.8333, 1.0, 0.4207], ["Ga", 0.6667, 0.1667, 0.4207], ["Ga", 0.8333, 0.5, 0.4207], ["Ga", 0.0, 0.8333, 0.4207], ["Ga", 1.0, 0.3333, 0.4207], ["N", 0.0, 0.5, 0.4074], ["N", 0.1667, 0.8333, 0.4074], ["N", 0.0, 0.0, 0.4074], ["N", 0.1667, 0.3333, 0.4074], ["N", 0.3333, 0.6667, 0.4074], ["N", 0.3333, 0.1667, 0.4074], ["N", 0.5, 0.5, 0.4074], ["N", 0.6667, 0.8333, 0.4074], ["N", 0.5, 0.0, 0.4074], ["N", 0.6667, 0.3333, 0.4074], ["N", 0.8333, 0.6667, 0.4074], ["N", 0.8333, 0.1667, 0.4074], ["Ga", 0.0, 0.5, 0.3668], ["Ga", 0.1667, 0.8333, 0.3668], ["Ga", 0.0, 0.0, 0.3668], ["Ga", 0.1667, 0.3333, 0.3668], ["Ga", 0.3333, 0.6667, 0.3668], ["Ga", 0.3333, 0.1667, 0.3668], ["Ga", 0.5, 0.5, 0.3668], ["Ga", 0.6667, 0.8333, 0.3668], ["Ga", 0.5, 0.0, 0.3668], ["Ga", 0.6667, 0.3333, 0.3668], ["Ga", 0.8333, 0.6667, 0.3668], ["Ga", 0.8333, 0.1667, 0.3668], ["N", 0.1667, 0.6667, 0.3535], ["N", 0.3333, 1.0, 0.3535], ["N", 0.1667, 0.1667, 0.3535], ["N", 0.3333, 0.5, 0.3535], ["N", 0.5, 0.8333, 0.3535], ["N", 0.5, 0.3333, 0.3535], ["N", 0.6667, 0.6667, 0.3535], ["N", 0.8333, 1.0, 0.3535], ["N", 0.6667, 0.1667, 0.3535], ["N", 0.8333, 0.5, 0.3535], ["N", 0.0, 0.8333, 0.3535], ["N", 1.0, 0.3333, 0.3535], ["H", 0.3333, 1.0, 0.3323], ["H", 0.1667, 0.1667, 0.3323], ["H", 0.3333, 0.5, 0.3323], ["H", 0.5, 0.8333, 0.3323], ["H", 0.6667, 0.6667, 0.3323], ["H", 0.6667, 0.1667, 0.3323], ["H", 0.8333, 0.5, 0.3323], ["H", 0.0, 0.8333, 0.3323], ["H", 1.0, 0.3333, 0.3323], ["Ga", 0.0001, 0.5019, 0.9999], ["Ga", 0.1634, 0.8335, 0.9994], ["Ga", 0.9982, 0.9999, 0.9999], ["Ga", 0.1632, 0.3316, 0.9997], ["Ga", 0.3303, 0.6713, 0.9996], ["Ga", 0.3325, 0.1728, 0.9987], ["Ga", 0.4987, 0.4998, 0.0073], ["Ga", 0.6623, 0.8362, 0.9998], ["Ga", 0.4985, 0.0027, 0.0009], ["Ga", 0.6698, 0.3376, 0.0011], ["Ga", 0.8346, 0.6672, 0.0014], ["Ga", 0.8279, 0.1676, 0.9988], ["N", 0.1647, 0.6686, 0.0136], ["N", 0.3303, 0.0033, 0.0118], ["N", 0.1645, 0.1672, 0.0135], ["N", 0.3306, 0.5016, 0.012], ["N", 0.4967, 0.8345, 0.014], ["N", 0.5025, 0.3351, 0.0144], ["N", 0.6661, 0.6697, 0.0128], ["N", 0.8302, 0.0005, 0.0127], ["N", 0.6647, 0.1689, 0.0136], ["N", 0.8351, 0.502, 0.0141], ["N", 0.9986, 0.835, 0.0136], ["N", 0.9975, 0.3339, 0.0128], ["Ga", 0.1661, 0.6671, 0.0539], ["Ga", 0.3327, 0.0003, 0.0533], ["Ga", 0.1664, 0.1665, 0.0538], ["Ga", 0.3308, 0.5001, 0.0544], ["Ga", 0.4997, 0.8336, 0.0541], ["Ga", 0.5003, 0.3314, 0.055], ["Ga", 0.6686, 0.6691, 0.0547], ["Ga", 0.8335, 0.0006, 0.0535], ["Ga", 0.667, 0.1667, 0.0541], ["Ga", 0.8341, 0.5001, 0.0543], ["Ga", 0.0007, 0.8343, 0.054], ["Ga", 0.9991, 0.3332, 0.0535], ["N", 0.0, 0.5, 0.0672], ["N", 0.1667, 0.8333, 0.0672], ["N", 0.0, 0.0, 0.0672], ["N", 0.1667, 0.3333, 0.0672], ["N", 0.3333, 0.6667, 0.0672], ["N", 0.3333, 0.1667, 0.0672], ["N", 0.5, 0.5, 0.0672], ["N", 0.6667, 0.8333, 0.0672], ["N", 0.5, 0.0, 0.0672], ["N", 0.6667, 0.3333, 0.0672], ["N", 0.8333, 0.6667, 0.0672], ["N", 0.8333, 0.1667, 0.0672], ["Ga", 0.0, 0.5, 0.1078], ["Ga", 0.1667, 0.8333, 0.1078], ["Ga", 0.0, 0.0, 0.1078], ["Ga", 0.1667, 0.3333, 0.1078], ["Ga", 0.3333, 0.6667, 0.1078], ["Ga", 0.3333, 0.1667, 0.1078], ["Ga", 0.5, 0.5, 0.1078], ["Ga", 0.6667, 0.8333, 0.1078], ["Ga", 0.5, 0.0, 0.1078], ["Ga", 0.6667, 0.3333, 0.1078], ["Ga", 0.8333, 0.6667, 0.1078], ["Ga", 0.8333, 0.1667, 0.1078], ["N", 0.1667, 0.6667, 0.1211], ["N", 0.3333, 1.0, 0.1211], ["N", 0.1667, 0.1667, 0.1211], ["N", 0.3333, 0.5, 0.1211], ["N", 0.5, 0.8333, 0.1211], ["N", 0.5, 0.3333, 0.1211], ["N", 0.6667, 0.6667, 0.1211], ["N", 0.8333, 1.0, 0.1211], ["N", 0.6667, 0.1667, 0.1211], ["N", 0.8333, 0.5, 0.1211], ["N", 0.0, 0.8333, 0.1211], ["N", 1.0, 0.3333, 0.1211], ["Ga", 0.1667, 0.6667, 0.1617], ["Ga", 0.3333, 1.0, 0.1617], ["Ga", 0.1667, 0.1667, 0.1617], ["Ga", 0.3333, 0.5, 0.1617], ["Ga", 0.5, 0.8333, 0.1617], ["Ga", 0.5, 0.3333, 0.1617], ["Ga", 0.6667, 0.6667, 0.1617], ["Ga", 0.8333, 1.0, 0.1617], ["Ga", 0.6667, 0.1667, 0.1617], ["Ga", 0.8333, 0.5, 0.1617], ["Ga", 0.0, 0.8333, 0.1617], ["Ga", 1.0, 0.3333, 0.1617], ["N", 0.0, 0.5, 0.175], ["N", 0.1667, 0.8333, 0.175], ["N", 0.0, 0.0, 0.175], ["N", 0.1667, 0.3333, 0.175], ["N", 0.3333, 0.6667, 0.175], ["N", 0.3333, 0.1667, 0.175], ["N", 0.5, 0.5, 0.175], ["N", 0.6667, 0.8333, 0.175], ["N", 0.5, 0.0, 0.175], ["N", 0.6667, 0.3333, 0.175], ["N", 0.8333, 0.6667, 0.175], ["N", 0.8333, 0.1667, 0.175], ["Ga", 0.0, 0.5, 0.2157], ["Ga", 0.1667, 0.8333, 0.2157], ["Ga", 0.0, 0.0, 0.2157], ["Ga", 0.1667, 0.3333, 0.2157], ["Ga", 0.3333, 0.6667, 0.2157], ["Ga", 0.3333, 0.1667, 0.2157], ["Ga", 0.5, 0.5, 0.2157], ["Ga", 0.6667, 0.8333, 0.2157], ["Ga", 0.5, 0.0, 0.2157], ["Ga", 0.6667, 0.3333, 0.2157], ["Ga", 0.8333, 0.6667, 0.2157], ["Ga", 0.8333, 0.1667, 0.2157], ["N", 0.1667, 0.6667, 0.229], ["N", 0.3333, 1.0, 0.229], ["N", 0.1667, 0.1667, 0.229], ["N", 0.3333, 0.5, 0.229], ["N", 0.5, 0.8333, 0.229], ["N", 0.5, 0.3333, 0.229], ["N", 0.6667, 0.6667, 0.229], ["N", 0.8333, 1.0, 0.229], ["N", 0.6667, 0.1667, 0.229], ["N", 0.8333, 0.5, 0.229], ["N", 0.0, 0.8333, 0.229], ["N", 1.0, 0.3333, 0.229], ["H", 0.3333, 1.0, 0.2501], ["H", 0.1667, 0.1667, 0.2501], ["H", 0.3333, 0.5, 0.2501], ["H", 0.5, 0.8333, 0.2501], ["H", 0.6667, 0.6667, 0.2501], ["H", 0.6667, 0.1667, 0.2501], ["H", 0.8333, 0.5, 0.2501], ["H", 0.0, 0.8333, 0.2501], ["H", 1.0, 0.3333, 0.2501], ["Nb", 0.1475, 0.4249, 0.648], ["O", 0.4906, 0.9972, 0.6213], ["O", 0.291, 0.4198, 0.8699], ["O", 0.399, 0.7694, 0.7303], ["Nb", 0.0273, 0.873, 0.9361], ["O", 0.4777, 0.405, 0.8316], ["Pr", 0.3414, 0.6574, 0.8699], ["Nb", 0.7476, 0.2555, 0.8218], ["Nb", 0.3405, 0.9937, 0.6416], ["O", 0.6211, 0.8207, 0.9619], ["O", 0.2224, 0.8912, 0.7319], ["O", 0.8628, 0.3111, 0.7273], ["O", 0.3312, 0.1518, 0.6193], ["O", 0.8485, 0.4648, 0.6683], ["O", 0.6721, 0.3981, 0.7275], ["N", 0.407, 0.9337, 0.7842], ["Pr", 0.7062, 0.7094, 0.6469], ["O", 0.9841, 0.664, 0.92], ["O", 0.4923, 0.6633, 0.6757], ["O", 0.8512, 0.8313, 0.9151], ["O", 0.362, 0.2293, 0.8801], ["O", 0.8618, 0.6697, 0.6215], ["O", 0.678, 0.3335, 0.6198], ["N", 0.7836, 0.9552, 0.6704], ["O", 0.4615, 0.1172, 0.7299], ["O", 0.6424, 0.6869, 0.8684], ["Nb", 0.6866, 0.2295, 0.7407], ["O", 0.3194, 0.8093, 0.9135], ["Pr", 0.6303, 0.8371, 0.713], ["O", 0.1789, 0.8701, 0.6184], ["O", 0.7667, 0.8827, 0.7522], ["O", 0.6999, 0.2527, 0.7774], ["O", 0.1433, 0.3182, 0.961], ["Pr", 0.4176, 0.3485, 0.6479], ["Nb", 0.3113, 0.2829, 0.8464], ["O", 0.8056, 0.3507, 0.9163], ["Nb", 0.2907, 0.0766, 0.7071], ["O", 0.6058, 0.0153, 0.9134], ["Pr", 0.7132, 0.5831, 0.8333], ["O", 0.1667, 0.9867, 0.9136], ["O", 0.8342, 0.6534, 0.9632], ["Nb", 0.0654, 0.8995, 0.8282], ["N", 0.2671, 0.8421, 0.6667], ["Nb", 0.3583, 0.7173, 0.6643], ["N", 0.9744, 0.9871, 0.8008], ["O", 0.1338, 0.5505, 0.8429], ["O", 0.9668, 0.8271, 0.8587], ["Nb", 0.3663, 0.9716, 0.8215], ["O", 0.006, 0.1885, 0.9081], ["O", 0.1058, 0.2292, 0.8379], ["Nb", 0.7645, 0.515, 0.698], ["Nb", 0.6741, 0.9962, 0.6481], ["Nb", 0.2637, 0.3186, 0.7568], ["N", 0.8217, 0.1654, 0.9588], ["Nb", 0.8034, 0.5133, 0.9359], ["O", 0.5319, 0.534, 0.6193], ["Nb", 0.6698, 0.1804, 0.9338], ["O", 0.1797, 0.3291, 0.6185], ["O", 0.994, 0.4667, 0.622], ["N", 0.0005, 0.0016, 0.9597], ["N", 0.3678, 0.1325, 0.6722], ["O", 0.1379, 0.8228, 0.9606], ["Nb", 0.026, 0.8014, 0.7198], ["O", 0.9742, 0.9836, 0.6218], ["Nb", 0.9851, 0.1648, 0.945], ["Nb", 0.8341, 0.8223, 0.7801], ["O", 0.6228, 0.0285, 0.7377], ["Nb", 0.0397, 0.1844, 0.7991], ["O", 0.6756, 0.7082, 0.7995], ["O", 0.9321, 0.7705, 0.7525], ["O", 0.6878, 0.173, 0.6657], ["O", 0.3563, 0.2391, 0.9638], ["N", 0.0714, 0.5583, 0.7797], ["Pr", 0.0189, 0.3378, 0.8705], ["O", 0.5182, 0.0086, 0.9622], ["N", 0.6534, 0.523, 0.9172], ["O", 0.6211, 0.4826, 0.6747], ["O", 0.4079, 0.8897, 0.8529], ["O", 0.1877, 0.5646, 0.6793], ["N", 0.3205, 0.6985, 0.9606], ["O", 0.2259, 0.3437, 0.6703], ["O", 0.3191, 0.4947, 0.7467], ["Pr", 0.0447, 0.6796, 0.648], ["O", 0.0145, 0.5234, 0.9611], ["Pr", 0.3892, 0.3263, 0.9236], ["O", 0.9927, 0.6245, 0.7078], ["Nb", 0.8039, 0.3128, 0.6423], ["O", 0.6963, 0.3555, 0.9626], ["N", 0.0757, 0.2569, 0.7596], ["Nb", 0.1545, 0.6478, 0.935], ["O", 0.1556, 0.534, 0.9075], ["O", 0.5065, 0.7097, 0.9131], ["N", 0.085, 0.9621, 0.6971], ["O", 0.5232, 0.9072, 0.6738], ["O", 0.2591, 0.275, 0.7956], ["Nb", 0.6711, 0.6981, 0.9053], ["Nb", 0.4164, 0.9293, 0.7464], ["O", 0.6451, 0.8534, 0.6205], ["Pr", 0.0286, 0.0918, 0.6607], ["N", 0.1738, 0.8072, 0.8206], ["Nb", 0.0359, 0.6003, 0.8133], ["O", 0.7948, 0.2095, 0.8554], ["O", 0.8912, 0.2133, 0.8051], ["O", 0.2904, 0.2274, 0.7245], ["N", 0.8344, 0.4493, 0.8262], ["O", 0.7991, 0.1545, 0.6196], ["N", 0.2965, 0.6337, 0.6284], ["N", 0.2601, 0.0667, 0.835], ["O", 0.5508, 0.1545, 0.8276], ["Nb", 0.4855, 0.8385, 0.9412], ["O", 0.9701, 0.2913, 0.6602], ["Pr", 0.1008, 0.4906, 0.7361], ["Pr", 0.3771, 0.0257, 0.8888], ["O", 0.9204, 0.7187, 0.8057], ["O", 0.5134, 0.1951, 0.9218], ["O", 0.8162, 0.7071, 0.6994]]}, "structure_after_r2scan": {"lattice_angstrom": [[9.567, 5.524, 0.0], [-9.567, 5.524, 0.0], [0.0, 0.0, 48.17]], "sites_fractional": [["Ga", 0.0008, 0.4946, 0.5827], ["Ga", 0.1694, 0.8386, 0.5808], ["Ga", 0.9993, 0.9969, 0.5847], ["Ga", 0.1716, 0.3311, 0.5807], ["Ga", 0.3305, 0.6613, 0.5877], ["Ga", 0.3332, 0.1644, 0.582], ["Ga", 0.5071, 0.5065, 0.5826], ["Ga", 0.6659, 0.8347, 0.5823], ["Ga", 0.501, 0.9991, 0.5821], ["Ga", 0.6669, 0.3328, 0.5815], ["Ga", 0.8416, 0.6675, 0.584], ["Ga", 0.8321, 0.1625, 0.5811], ["N", 0.1673, 0.6655, 0.5711], ["N", 0.3378, 0.0013, 0.5681], ["N", 0.1658, 0.162, 0.569], ["N", 0.3372, 0.5035, 0.5697], ["N", 0.4945, 0.8278, 0.5705], ["N", 0.5009, 0.3349, 0.5695], ["N", 0.6756, 0.6723, 0.5696], ["N", 0.8337, 0.9983, 0.5691], ["N", 0.6662, 0.1652, 0.5686], ["N", 0.8364, 0.4988, 0.5695], ["N", 0.0018, 0.8342, 0.5689], ["N", 0.0016, 0.3299, 0.5692], ["Ga", 0.1676, 0.6664, 0.5296], ["Ga", 0.3342, 0.0005, 0.5282], ["Ga", 0.166, 0.1651, 0.5287], ["Ga", 0.3345, 0.5018, 0.5292], ["Ga", 0.4983, 0.8316, 0.5294], ["Ga", 0.4999, 0.3337, 0.5288], ["Ga", 0.6687, 0.6679, 0.5291], ["Ga", 0.8338, 0.9994, 0.5288], ["Ga", 0.6662, 0.1663, 0.5283], ["Ga", 0.8341, 0.5007, 0.5289], ["Ga", 0.9995, 0.8336, 0.5288], ["Ga", 0.0001, 0.333, 0.5285], ["N", 0.0, 0.5, 0.5153], ["N", 0.1667, 0.8333, 0.5153], ["N", 0.0, 0.0, 0.5153], ["N", 0.1667, 0.3333, 0.5153], ["N", 0.3333, 0.6667, 0.5153], ["N", 0.3333, 0.1667, 0.5153], ["N", 0.5, 0.5, 0.5153], ["N", 0.6667, 0.8333, 0.5153], ["N", 0.5, 0.0, 0.5153], ["N", 0.6667, 0.3333, 0.5153], ["N", 0.8333, 0.6667, 0.5153], ["N", 0.8333, 0.1667, 0.5153], ["Ga", 0.0, 0.5, 0.4746], ["Ga", 0.1667, 0.8333, 0.4746], ["Ga", 0.0, 0.0, 0.4746], ["Ga", 0.1667, 0.3333, 0.4746], ["Ga", 0.3333, 0.6667, 0.4746], ["Ga", 0.3333, 0.1667, 0.4746], ["Ga", 0.5, 0.5, 0.4746], ["Ga", 0.6667, 0.8333, 0.4746], ["Ga", 0.5, 0.0, 0.4746], ["Ga", 0.6667, 0.3333, 0.4746], ["Ga", 0.8333, 0.6667, 0.4746], ["Ga", 0.8333, 0.1667, 0.4746], ["N", 0.1667, 0.6667, 0.4613], ["N", 0.3333, 1.0, 0.4613], ["N", 0.1667, 0.1667, 0.4613], ["N", 0.3333, 0.5, 0.4613], ["N", 0.5, 0.8333, 0.4613], ["N", 0.5, 0.3333, 0.4613], ["N", 0.6667, 0.6667, 0.4613], ["N", 0.8333, 1.0, 0.4613], ["N", 0.6667, 0.1667, 0.4613], ["N", 0.8333, 0.5, 0.4613], ["N", 0.0, 0.8333, 0.4613], ["N", 1.0, 0.3333, 0.4613], ["Ga", 0.1667, 0.6667, 0.4207], ["Ga", 0.3333, 1.0, 0.4207], ["Ga", 0.1667, 0.1667, 0.4207], ["Ga", 0.3333, 0.5, 0.4207], ["Ga", 0.5, 0.8333, 0.4207], ["Ga", 0.5, 0.3333, 0.4207], ["Ga", 0.6667, 0.6667, 0.4207], ["Ga", 0.8333, 1.0, 0.4207], ["Ga", 0.6667, 0.1667, 0.4207], ["Ga", 0.8333, 0.5, 0.4207], ["Ga", 0.0, 0.8333, 0.4207], ["Ga", 1.0, 0.3333, 0.4207], ["N", 0.0, 0.5, 0.4074], ["N", 0.1667, 0.8333, 0.4074], ["N", 0.0, 0.0, 0.4074], ["N", 0.1667, 0.3333, 0.4074], ["N", 0.3333, 0.6667, 0.4074], ["N", 0.3333, 0.1667, 0.4074], ["N", 0.5, 0.5, 0.4074], ["N", 0.6667, 0.8333, 0.4074], ["N", 0.5, 0.0, 0.4074], ["N", 0.6667, 0.3333, 0.4074], ["N", 0.8333, 0.6667, 0.4074], ["N", 0.8333, 0.1667, 0.4074], ["Ga", 0.0, 0.5, 0.3668], ["Ga", 0.1667, 0.8333, 0.3668], ["Ga", 0.0, 0.0, 0.3668], ["Ga", 0.1667, 0.3333, 0.3668], ["Ga", 0.3333, 0.6667, 0.3668], ["Ga", 0.3333, 0.1667, 0.3668], ["Ga", 0.5, 0.5, 0.3668], ["Ga", 0.6667, 0.8333, 0.3668], ["Ga", 0.5, 0.0, 0.3668], ["Ga", 0.6667, 0.3333, 0.3668], ["Ga", 0.8333, 0.6667, 0.3668], ["Ga", 0.8333, 0.1667, 0.3668], ["N", 0.1667, 0.6667, 0.3535], ["N", 0.3333, 1.0, 0.3535], ["N", 0.1667, 0.1667, 0.3535], ["N", 0.3333, 0.5, 0.3535], ["N", 0.5, 0.8333, 0.3535], ["N", 0.5, 0.3333, 0.3535], ["N", 0.6667, 0.6667, 0.3535], ["N", 0.8333, 1.0, 0.3535], ["N", 0.6667, 0.1667, 0.3535], ["N", 0.8333, 0.5, 0.3535], ["N", 0.0, 0.8333, 0.3535], ["N", 1.0, 0.3333, 0.3535], ["H", 0.3333, 1.0, 0.3323], ["H", 0.1667, 0.1667, 0.3323], ["H", 0.3333, 0.5, 0.3323], ["H", 0.5, 0.8333, 0.3323], ["H", 0.6667, 0.6667, 0.3323], ["H", 0.6667, 0.1667, 0.3323], ["H", 0.8333, 0.5, 0.3323], ["H", 0.0, 0.8333, 0.3323], ["H", 1.0, 0.3333, 0.3323], ["Ga", 0.0011, 0.5025, 0.9997], ["Ga", 0.1634, 0.8344, 0.9989], ["Ga", 0.9992, 0.9993, 0.9994], ["Ga", 0.163, 0.3328, 0.9992], ["Ga", 0.3308, 0.669, 0.9996], ["Ga", 0.3412, 0.1898, 0.9993], ["Ga", 0.4878, 0.4797, 0.9994], ["Ga", 0.6603, 0.8308, 0.9992], ["Ga", 0.4985, 0.0029, 0.0009], ["Ga", 0.6734, 0.3381, 0.0018], ["Ga", 0.8312, 0.6657, 0.0007], ["Ga", 0.8277, 0.1653, 0.9981], ["N", 0.166, 0.6701, 0.0134], ["N", 0.3307, 0.0088, 0.0107], ["N", 0.1654, 0.1683, 0.0131], ["N", 0.3309, 0.4998, 0.012], ["N", 0.4968, 0.8347, 0.0138], ["N", 0.5102, 0.3349, 0.0164], ["N", 0.6568, 0.6589, 0.011], ["N", 0.8296, 0.9976, 0.0123], ["N", 0.6664, 0.1676, 0.0135], ["N", 0.8379, 0.504, 0.0142], ["N", 0.9974, 0.8336, 0.0133], ["N", 0.9963, 0.333, 0.0126], ["Ga", 0.1664, 0.667, 0.0537], ["Ga", 0.3326, 0.0016, 0.0528], ["Ga", 0.1664, 0.1668, 0.0536], ["Ga", 0.3328, 0.5001, 0.0534], ["Ga", 0.4996, 0.8333, 0.054], ["Ga", 0.5014, 0.3335, 0.0554], ["Ga", 0.6648, 0.6653, 0.0529], ["Ga", 0.8329, 0.0, 0.0531], ["Ga", 0.6672, 0.1669, 0.0539], ["Ga", 0.8343, 0.5005, 0.0542], ["Ga", 0.0, 0.8337, 0.0537], ["Ga", 0.9992, 0.3331, 0.0533], ["N", 0.0, 0.5, 0.0672], ["N", 0.1667, 0.8333, 0.0672], ["N", 0.0, 0.0, 0.0672], ["N", 0.1667, 0.3333, 0.0672], ["N", 0.3333, 0.6667, 0.0672], ["N", 0.3333, 0.1667, 0.0672], ["N", 0.5, 0.5, 0.0672], ["N", 0.6667, 0.8333, 0.0672], ["N", 0.5, 0.0, 0.0672], ["N", 0.6667, 0.3333, 0.0672], ["N", 0.8333, 0.6667, 0.0672], ["N", 0.8333, 0.1667, 0.0672], ["Ga", 0.0, 0.5, 0.1078], ["Ga", 0.1667, 0.8333, 0.1078], ["Ga", 0.0, 0.0, 0.1078], ["Ga", 0.1667, 0.3333, 0.1078], ["Ga", 0.3333, 0.6667, 0.1078], ["Ga", 0.3333, 0.1667, 0.1078], ["Ga", 0.5, 0.5, 0.1078], ["Ga", 0.6667, 0.8333, 0.1078], ["Ga", 0.5, 0.0, 0.1078], ["Ga", 0.6667, 0.3333, 0.1078], ["Ga", 0.8333, 0.6667, 0.1078], ["Ga", 0.8333, 0.1667, 0.1078], ["N", 0.1667, 0.6667, 0.1211], ["N", 0.3333, 1.0, 0.1211], ["N", 0.1667, 0.1667, 0.1211], ["N", 0.3333, 0.5, 0.1211], ["N", 0.5, 0.8333, 0.1211], ["N", 0.5, 0.3333, 0.1211], ["N", 0.6667, 0.6667, 0.1211], ["N", 0.8333, 1.0, 0.1211], ["N", 0.6667, 0.1667, 0.1211], ["N", 0.8333, 0.5, 0.1211], ["N", 0.0, 0.8333, 0.1211], ["N", 1.0, 0.3333, 0.1211], ["Ga", 0.1667, 0.6667, 0.1617], ["Ga", 0.3333, 1.0, 0.1617], ["Ga", 0.1667, 0.1667, 0.1617], ["Ga", 0.3333, 0.5, 0.1617], ["Ga", 0.5, 0.8333, 0.1617], ["Ga", 0.5, 0.3333, 0.1617], ["Ga", 0.6667, 0.6667, 0.1617], ["Ga", 0.8333, 1.0, 0.1617], ["Ga", 0.6667, 0.1667, 0.1617], ["Ga", 0.8333, 0.5, 0.1617], ["Ga", 0.0, 0.8333, 0.1617], ["Ga", 1.0, 0.3333, 0.1617], ["N", 0.0, 0.5, 0.175], ["N", 0.1667, 0.8333, 0.175], ["N", 0.0, 0.0, 0.175], ["N", 0.1667, 0.3333, 0.175], ["N", 0.3333, 0.6667, 0.175], ["N", 0.3333, 0.1667, 0.175], ["N", 0.5, 0.5, 0.175], ["N", 0.6667, 0.8333, 0.175], ["N", 0.5, 0.0, 0.175], ["N", 0.6667, 0.3333, 0.175], ["N", 0.8333, 0.6667, 0.175], ["N", 0.8333, 0.1667, 0.175], ["Ga", 0.0, 0.5, 0.2157], ["Ga", 0.1667, 0.8333, 0.2157], ["Ga", 0.0, 0.0, 0.2157], ["Ga", 0.1667, 0.3333, 0.2157], ["Ga", 0.3333, 0.6667, 0.2157], ["Ga", 0.3333, 0.1667, 0.2157], ["Ga", 0.5, 0.5, 0.2157], ["Ga", 0.6667, 0.8333, 0.2157], ["Ga", 0.5, 0.0, 0.2157], ["Ga", 0.6667, 0.3333, 0.2157], ["Ga", 0.8333, 0.6667, 0.2157], ["Ga", 0.8333, 0.1667, 0.2157], ["N", 0.1667, 0.6667, 0.229], ["N", 0.3333, 1.0, 0.229], ["N", 0.1667, 0.1667, 0.229], ["N", 0.3333, 0.5, 0.229], ["N", 0.5, 0.8333, 0.229], ["N", 0.5, 0.3333, 0.229], ["N", 0.6667, 0.6667, 0.229], ["N", 0.8333, 1.0, 0.229], ["N", 0.6667, 0.1667, 0.229], ["N", 0.8333, 0.5, 0.229], ["N", 0.0, 0.8333, 0.229], ["N", 1.0, 0.3333, 0.229], ["H", 0.3333, 1.0, 0.2501], ["H", 0.1667, 0.1667, 0.2501], ["H", 0.3333, 0.5, 0.2501], ["H", 0.5, 0.8333, 0.2501], ["H", 0.6667, 0.6667, 0.2501], ["H", 0.6667, 0.1667, 0.2501], ["H", 0.8333, 0.5, 0.2501], ["H", 0.0, 0.8333, 0.2501], ["H", 1.0, 0.3333, 0.2501], ["Nb", 0.1543, 0.4211, 0.6485], ["O", 0.497, 0.9974, 0.6215], ["O", 0.3035, 0.4184, 0.8727], ["O", 0.4083, 0.7639, 0.7296], ["Nb", 0.0248, 0.8671, 0.936], ["O", 0.4886, 0.3971, 0.8351], ["Pr", 0.3406, 0.6548, 0.8719], ["Nb", 0.7514, 0.2427, 0.8223], ["Nb", 0.3472, 0.9914, 0.6423], ["O", 0.621, 0.8213, 0.9613], ["O", 0.2351, 0.8875, 0.7319], ["O", 0.8779, 0.3033, 0.7283], ["O", 0.3394, 0.1533, 0.6199], ["O", 0.859, 0.4624, 0.6682], ["O", 0.6877, 0.3928, 0.7273], ["N", 0.42, 0.93, 0.7846], ["Pr", 0.7149, 0.7063, 0.6479], ["O", 0.983, 0.6565, 0.9194], ["O", 0.5009, 0.6596, 0.6756], ["O", 0.8549, 0.8324, 0.9147], ["O", 0.3597, 0.2204, 0.8821], ["O", 0.8713, 0.6696, 0.6219], ["O", 0.6849, 0.3302, 0.6199], ["N", 0.7943, 0.9526, 0.6713], ["O", 0.4761, 0.1106, 0.7297], ["O", 0.6445, 0.6859, 0.8681], ["Nb", 0.7005, 0.2232, 0.7411], ["O", 0.3154, 0.8016, 0.9135], ["Pr", 0.6405, 0.834, 0.7131], ["O", 0.1855, 0.8681, 0.6189], ["O", 0.7675, 0.8574, 0.7526], ["O", 0.7072, 0.2444, 0.7779], ["O", 0.1345, 0.3147, 0.9609], ["Pr", 0.4259, 0.3484, 0.6492], ["Nb", 0.3169, 0.2793, 0.8477], ["O", 0.7938, 0.3465, 0.9157], ["Nb", 0.3054, 0.0748, 0.7077], ["O", 0.5935, 0.016, 0.913], ["Pr", 0.7315, 0.5822, 0.8354], ["O", 0.1611, 0.9684, 0.9121], ["O", 0.8396, 0.6581, 0.9626], ["Nb", 0.0719, 0.8885, 0.8293], ["N", 0.2782, 0.8409, 0.6677], ["Nb", 0.3666, 0.714, 0.6646], ["N", 0.982, 0.9749, 0.802], ["O", 0.1417, 0.5489, 0.8441], ["O", 0.9571, 0.7908, 0.8575], ["Nb", 0.3745, 0.9636, 0.8218], ["O", 0.0104, 0.188, 0.9078], ["O", 0.1122, 0.2303, 0.8391], ["Nb", 0.7768, 0.514, 0.6982], ["Nb", 0.6855, 0.9939, 0.6488], ["Nb", 0.2732, 0.3112, 0.7593], ["N", 0.8161, 0.1611, 0.958], ["Nb", 0.8044, 0.5117, 0.936], ["O", 0.5405, 0.5323, 0.6197], ["Nb", 0.6626, 0.1791, 0.9345], ["O", 0.1948, 0.3335, 0.6186], ["O", 0.0018, 0.4651, 0.622], ["N", 0.0076, 0.0039, 0.9595], ["N", 0.3805, 0.133, 0.6726], ["O", 0.1385, 0.8186, 0.9604], ["Nb", 0.0392, 0.7996, 0.7198], ["O", 0.9823, 0.9859, 0.622], ["Nb", 0.9827, 0.1613, 0.9444], ["Nb", 0.8415, 0.807, 0.781], ["O", 0.636, 0.0211, 0.7377], ["Nb", 0.0441, 0.1724, 0.8004], ["O", 0.683, 0.6911, 0.8004], ["O", 0.9485, 0.7683, 0.7528], ["O", 0.6977, 0.1699, 0.6663], ["O", 0.3953, 0.3347, 0.9707], ["N", 0.0764, 0.5437, 0.781], ["Pr", 0.0226, 0.3347, 0.8701], ["O", 0.5141, 0.005, 0.9624], ["N", 0.6547, 0.5248, 0.917], ["O", 0.633, 0.4814, 0.6746], ["O", 0.4089, 0.8814, 0.8539], ["O", 0.1946, 0.5599, 0.6794], ["N", 0.3194, 0.6914, 0.9605], ["O", 0.2314, 0.337, 0.6707], ["O", 0.3256, 0.4862, 0.7481], ["Pr", 0.0547, 0.6736, 0.6483], ["O", 0.0112, 0.5185, 0.961], ["Pr", 0.4043, 0.3471, 0.9217], ["O", 0.0028, 0.6218, 0.707], ["Nb", 0.8099, 0.3096, 0.6426], ["O", 0.6985, 0.3567, 0.9632], ["N", 0.0838, 0.2428, 0.7606], ["Nb", 0.1524, 0.6422, 0.9349], ["O", 0.1508, 0.526, 0.9075], ["O", 0.5075, 0.7086, 0.9131], ["N", 0.0984, 0.9615, 0.697], ["O", 0.5318, 0.9036, 0.6733], ["O", 0.268, 0.2699, 0.7984], ["Nb", 0.6739, 0.7015, 0.9047], ["Nb", 0.428, 0.9236, 0.7465], ["O", 0.6536, 0.8507, 0.621], ["Pr", 0.0396, 0.0897, 0.6622], ["N", 0.1799, 0.8026, 0.8185], ["Nb", 0.0403, 0.591, 0.8138], ["O", 0.7997, 0.1925, 0.8554], ["O", 0.8915, 0.1942, 0.8051], ["O", 0.3029, 0.22, 0.7273], ["N", 0.8415, 0.4373, 0.8276], ["O", 0.8045, 0.1523, 0.6195], ["N", 0.3007, 0.6351, 0.6284], ["N", 0.2631, 0.0546, 0.8379], ["O", 0.554, 0.1468, 0.8285], ["Nb", 0.4818, 0.8359, 0.9414], ["O", 0.9762, 0.2853, 0.6596], ["Pr", 0.1135, 0.4822, 0.7376], ["Pr", 0.3766, 0.021, 0.8891], ["O", 0.9254, 0.7018, 0.8051], ["O", 0.5008, 0.1945, 0.9256], ["O", 0.8275, 0.707, 0.6993]]}, "definitions": "The barrier for holes is the channel's valence edge less the insulator's, and that for electrons is the insulator's conduction edge less the channel's. By our own rule, the glass's valence edge passes over one filled level for every 20 anions, which in oxides usually puts it 0.2 to 0.7 eV under the highest, and with nitrogen can put it further. Its conduction edge passes over up to as many empty levels that are spread over fewer than ten atoms.", "run_times": ["r²SCAN and HSE06 on the channel's crystal in our DFT code (4 atoms): 11 s on 16 vCPUs (Intel Xeon).", "melt, quench and vibrations of the glass with PET-MAD, 6 runs (99 atoms): 1,165 to 1,308 s each on 4 vCPUs (Intel Xeon).", "r²SCAN relaxation of the glass in our DFT code, 6 runs (99 atoms): 450 to 1,407 s each on 16 vCPUs (Intel Xeon).", "levels of the glass in our DFT code, once with HSE06 and twice with dielectric-dependent PBE0, 6 runs (99 atoms): 396 to 777 s each on 16 vCPUs (Intel Xeon).", "melt and quench of the insulator on the channel with PET-MAD, 10 runs (284 atoms): 642 to 2,291 s each on 16 vCPUs (AMD EPYC, Intel Xeon).", "r²SCAN relaxation of the stack in our DFT code, 10 runs (374 atoms): 693 to 1,370 s each on 16 vCPUs (Intel Xeon)."]}